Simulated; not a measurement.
{"step": "Hdmap* → dmap* + H*", "abbreviations": {"Hdmap": "1-dimethylamino-2-propanol, C5H13NO", "dmap": "1-dimethylamino-2-propoxide, C5H12NO"}, "face": "Cu(111)", "about": "Part of a network of reactions for the thermal atomic layer deposition of Cu on itself. The slab was cut from the crystal at rev-vdW-DF2's lattice (a = 3.608 Å), and is 6.2 Å thick, with its lowest 50% of atoms held. In rev-vdW-DF2's tests of this slab with Cl, CO and an adatom, a finer k-mesh than the energies' moved an energy of adsorption by up to 0.02 eV (1.4%), a wider cell (where the site was the same) by 0.03 eV (2.2%), and more held layers by 0.04 eV (3.0%), where the percentages are of those energies' mean size.", "method": "Plane-wave PAW DFT in our DFT code. rev-vdW-DF2 made the structures and vibrations, from starts that learned potentials proposed, and r²SCAN+rVV10, optB88-vdW and RPBE are single points on those structures. optB88-vdW is close kin to rev-vdW-DF2, so their agreement shows little, and RPBE has no dispersion, so it binds large fragments too weakly. A star marks what is adsorbed. Each fragment is alone in its cell on a clean face, where a film that grows is crowded and rough. Energies are electronic, with no zero-point energy unless they say so. The slab is Cu64, with its lowest 32 atoms held, in a cell of 0.90 nm² by 25 Å, with a dipole correction. Its k-mesh is 2×2 shifted for structures and 4×4 shifted for energies, which are extrapolated from a Gaussian smearing of 0.2 eV. Each energy had a search for lower electronic states. rev-vdW-DF2's also tested for a magnet, and the other methods have spin only where it found one. Wavenumbers are with the slab held still, so by the reduced mass the stretch of a bond to one of its atoms is too low, by up to about half where that atom is much the lighter. Reactants and products are each at their lowest found, and apart, from runs that aren't among those timed here. Free molecules and solids were relaxed in rev-vdW-DF2 too, in cells and meshes of their own, and each method has one cutoff for them and the slab. Atoms count as bonded within 1.22 times the sum of their covalent radii plus 0.1 Å, and hollows of different stacking aren't told apart.", "search": "The learned potential PET-MAD began 18 scans and 40 guesses with the bonds half made, and refined the lowest, which it also tried at 24 other places. Another learned potential climbed from 32 copies of the lowest tops. DFT tried 4 of the lowest paths, and a lower one may exist. Moves between sites and conformers are taken to be faster than the step. One calculator jumped between all these structures, which is the likely cause of any warning on its trajectory's energy.", "known_errors": ["Against 15 barriers of small molecules on Ru, Rh, Ir and NiAl, derived from measurements (three are those of functionals that match molecular beams, one of them RPBE), the mean absolute error was 0.41 eV (46% of the mean size) in rev-vdW-DF2, 0.50 (55%) in r²SCAN+rVV10, 0.35 (39%) in optB88-vdW and 0.16 (18%) in RPBE. On average rev-vdW-DF2 put the 7 from the gas 0.56 eV (77%) too low, the 5 splittings on the surface 0.29 eV (31%) too low and the 3 recombinations 0.28 eV (22%) too high. In rev-vdW-DF2, 29 differences between them of over 0.2 eV (0.87 on average) were 58% off, and 86% had the right sign. So rev-vdW-DF2 missed our pass mark (0.2 eV and 25%, with differences under 50% off and 85% right in sign). RPBE met it. Trends between faces are barely tested. No measured case had a halogen, a precursor or a large ligand, or was on Mo or a silicide.", "A random 162 steps were searched again on PET-MAD alone, about three times as hard and from another seed. In rev-vdW-DF2 its top was over 0.1 eV lower (about 14% of a typical barrier) in 24, and that much higher in 11. Only 10 of the lower ones were converged saddles that lead to the products, and those were at most 0.5 eV lower.", "As a test of the program alone, VASP made r²SCAN+rVV10 single points on the same structures for 1099 steps of smaller fragments without spin. Its barriers differed from our DFT code's by a mean 0.004 eV (0.6% of their mean size), and by at most 0.03."], "outcome": "The top is a saddle that was converged on DFT's forces, with a negative curvature along its mode. DFT relaxations from its two sides gave the structures before and after it. Those could stop at 0.05 eV/Å, so either may be a shelf and no true minimum.", "top_above_the_reactants_eV": {"rev-vdW-DF2": 0.98, "r²SCAN+rVV10": 0.9, "optB88-vdW": 1.02, "RPBE": 1.26, "range": "0.36 eV, 35% of their mean size (0.12 eV without RPBE)"}, "top_above_the_free_molecule_eV": {"rev-vdW-DF2": 0.2, "r²SCAN+rVV10": -0.17, "optB88-vdW": 0.09, "RPBE": 1.82, "range": "1.99 eV, 349% of their mean size (0.37 eV without RPBE)", "signs": "differ"}, "reaction_energy_eV": {"rev-vdW-DF2": -0.29, "r²SCAN+rVV10": -0.64, "optB88-vdW": -0.27, "RPBE": 0.12, "range": "0.76 eV, 230% of their mean size (0.37 eV without RPBE)", "signs": "differ, but only by RPBE's"}, "rates": {"about": "By transition-state theory, at kT/h over the highest in free energy of the top and the two sides, with no tunnelling, diffusion or count of equivalent paths. Where two fragments meet, a constant is per site, and is to be multiplied by both coverages. The adsorbate's atoms vibrate harmonically on a rigid slab, with imaginary modes and those under 50 cm⁻¹ raised to that, which understates the entropy of what is loosely bound.", "°C": [200, 300, 400], "forward": {"rev-vdW-DF2_zero_point_change_to_the_top_eV": -0.2, "rev-vdW-DF2_prefactor_over_the_top_at_300_°C_per_s": "1.1e+12", "log10_rate_constant_per_s": {"rev-vdW-DF2": [3.6, 5.1, 6.2], "r²SCAN+rVV10": [4.5, 5.9, 6.8], "optB88-vdW": [3.2, 4.8, 5.9], "RPBE": [0.7, 2.7, 4.1], "range": [3.8, 3.2, 2.7], "range_without_RPBE": [1.3, 1.1, 0.9]}}, "backward": {"rev-vdW-DF2_zero_point_change_to_the_top_eV": -0.1, "rev-vdW-DF2_prefactor_over_the_top_at_300_°C_per_s": "2.5e+13", "log10_rate_constant_per_s": {"rev-vdW-DF2": [0.7, 3.0, 4.6], "r²SCAN+rVV10": [-2.1, 0.7, 2.7], "optB88-vdW": [0.6, 2.9, 4.5], "RPBE": [2.1, 4.2, 5.6], "range": [4.2, 3.5, 2.9], "range_without_RPBE": [2.8, 2.3, 1.9]}}, "from_the_gas": {"about": "Of an ideal gas that is trapped at every collision, and then either leaves or takes this step, on 15 sites a nm².", "collisions_per_site_and_s_at_10_Pa": [8000.0, 7200.0, 6700.0], "log10_chance_per_collision": {"rev-vdW-DF2": [-6.0, -5.8, -5.6], "r²SCAN+rVV10": [-2.0, -2.5, -2.8], "optB88-vdW": [-4.7, -4.8, -4.7], "RPBE": [-23.2, -20.0, -17.7], "range": [21.2, 17.5, 14.9], "range_without_RPBE": [4.0, 3.3, 2.8]}}}, "in_rev-vdW-DF2": {"apart": {"Hdmap*": "N to 1 Cu", "dmap*": "O to 3 Cu; N to 1 Cu", "H*": "H to 3 Cu"}, "along_the_path": {"before": {"eV_against_the_top_on_the_structures_mesh": -0.93, "parting_O7–H8_Å": 0.98, "bonded": "O to 1 Cu"}, "top": {"eV_against_the_top_on_the_structures_mesh": 0.0, "parting_O7–H8_Å": 1.48, "bonded": "O to 1 Cu; H to 2 Cu; N to 1 Cu"}, "after": {"eV_against_the_top_on_the_structures_mesh": -1.02, "parting_O7–H8_Å": 3.74, "bonded": "O to 3 Cu; H to 3 Cu"}}, "at_the_top": {"bonds_to_the_slab_Å": {"O7–Cu(s)": [2.03], "H8–Cu(s)": [1.8, 1.82], "N12–Cu(s)": [2.29]}, "own_bonds_Å": {"C1–C5": 1.53, "C5–O7": 1.42, "C5–C9": 1.53, "C9–N12": 1.49, "N12–C13": 1.48, "N12–C17": 1.48}, "bader_charge_e": -0.4, "bader_charges_e": {"C1": 0.01, "C5": 0.52, "O7": -1.01, "C9": 0.29, "N12": -0.93, "C13": 0.29, "C17": 0.29}, "work_function_eV": {"clean": 5.02, "with_it": 3.8}, "d_band_centre_of_the_bonded_atoms_when_clean_eV": -2.44, "largest_move_of_a_slab_atom_Å": 0.24, "wavenumbers_cm-1": "1055i 40 57 73 121 128 180 188 216 238 273 304 323 344 358 433 452 482 525 550 809 833 896 911 925 991 1006 1048 1065 1078 1113 1146 1163 1222 1255 1292 1307 1341 1353 1379 1399 1412 1418 1426 1430 1436 1440 1449 2847 2858 2864 2873 2899 2919 2956 2980 2989 2993 3016 3033", "structure_Å": "C1 0.00 0.00 3.46; H2 0.48 -0.10 4.44; H3 0.61 -0.53 2.71; H4 -0.99 -0.48 3.50; C5 -0.14 1.47 3.07; H6 -0.77 1.97 3.84; O7 -0.80 1.64 1.83; H8 -1.50 0.54 1.13; C9 1.23 2.13 3.06; H10 1.94 1.52 2.47; H11 1.60 2.14 4.11; N12 1.29 3.51 2.52; C13 0.22 4.36 3.09; H14 -0.76 4.00 2.77; H15 0.35 5.39 2.72; H16 0.28 4.37 4.19; C17 2.59 4.09 2.91; H18 3.41 3.46 2.52; H19 2.70 5.10 2.50; H20 2.68 4.14 4.02; Cu(s) 0.01 1.27 0.00; Cu(s) -1.37 -0.91 0.03; Cu(s) -2.69 1.24 -0.03; Cu(s) 1.24 3.52 0.23"}}, "notes": ["In RPBE the reactant lies above the free molecule at this structure, so that method's rates here mean little.", "No barrier was sought between the gas and its adsorbed state."], "run_times": ["a search for a fragment's poses with the learned potential PET-MAD (84 atoms): 718 s on 16 vCPUs (AMD EPYC).", "a search for a step's saddles with the learned potential PET-MAD (84 atoms): 695 s on 16 vCPUs (Intel Xeon).", "rev-vdW-DF2 search for a saddle and its ends in our DFT code, with the learned potential PET-MAD choosing the steps, 2 runs (84 atoms): 566 to 759 s each on 16 vCPUs (AMD EPYC).", "rev-vdW-DF2 relaxation of a slab in our DFT code (64 atoms): 33 s on 16 vCPUs (AMD EPYC).", "rev-vdW-DF2 single point on a slab in our DFT code, with a search for lower electronic states, 3 runs (64 to 84 atoms): 22 to 386 s each on 16 vCPUs (AMD EPYC, Intel Xeon).", "r²SCAN+rVV10 single point on a slab in our DFT code, with a search for lower electronic states, 2 runs (64 to 84 atoms): 192 to 210 s each on 16 vCPUs (AMD EPYC).", "optB88-vdW single point on a slab in our DFT code, with a search for lower electronic states, 2 runs (64 to 84 atoms): 73 to 86 s each on 16 vCPUs (Intel Xeon).", "RPBE single point on a slab in our DFT code, with a search for lower electronic states, 2 runs (64 to 84 atoms): 50 to 55 s each on 16 vCPUs (AMD EPYC).", "searches for saddles and their ends with a learned potential, and not DFT (84 atoms): 38 s on one shared H100.", "rev-vdW-DF2 force constants of an adsorbate by finite differences in our DFT code, 4 runs (84 atoms): 453 to 1,396 s each on 16 vCPUs (AMD EPYC, Intel Xeon)."]}